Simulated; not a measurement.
{"formula": "CuMg2InS4", "space_group": "I-42m", "property": "point defect", "of": {"defect": "Cu vacancy"}, "method": {"name": "HSE06 supercell at one k-point, with the atoms held where r²SCAN left them after a search in PBEsol, and corrected for its size", "program": "VASP 6.6.1, with our DFT code for the band gap and the permittivities, and pydefect 0.10.1 for the correction", "known_error": "This sort of defect wasn't checked systematically, but donors' levels deeper than 0.1 eV were 0.3 eV from measured ones on average, and anion vacancies' 0.5 eV; it binds localised holes less deeply than our study in r²SCAN, by up to 2 eV in the widest gaps."}, "notes": ["Charges from +1 to −1 were calculated, in a supercell of 48 atoms whose images lie 10.5 Å apart. There, at one mean-value k-point, away from Γ, VASP relaxed seven defect structures with PBEsol, and then, with r²SCAN, the best at each charge that the defect held. A relaxation stops, often at its first step in the second functional, once it is predicted to gain under 4 meV more in the first or 8 meV in the second, and that gain is counted. One that runs out of steps may have up to 50 meV left. The size correction (after Kumagai and Oba) uses a static permittivity of 7.9 to 8.0 by axis.", "The remaining notes are on the crystal's structure and ground state.", "r²SCAN puts Cu's and Ag's filled d levels too high, so such a compound's gap is typically 0.6 to 1.1 eV too narrow, and can close."], "caution": "Some of these results are doubtful; see the notes after them.", "values": {"host_band_gap_eV": 2.4, "stable_charges": [0, -1], "further_charges_may_be_stable": true, "transition_levels": [{"charges": "0/-1", "above_valence_band_eV": null, "below_conduction_band_eV": null}]}, "structure": {"cell": {"a": 5.609, "c": 11.159}, "sites": [["Cu", "2a", 0, 0, 0], ["Mg", "4d", 0, 0.5, 0.25], ["In", "2b", 0, 0, 0.5], ["S", "8i", 0.2385, 0.2385, 0.1223]], "relaxed_in": "r²SCAN", "starting_structure": "a calculated one, made by putting other elements into a structure from the Materials Project or the Crystallography Open Database and relaxing it with the learned potential PET-OMat"}, "ground_state": {"method": "r²SCAN", "program": "our DFT code", "energy_above_hull_meV_per_atom": 28, "magnetic_order": "none"}, "notes_on_the_results": {"notes": ["VASP then ran HSE06 on two of the defect's structures and on the perfect cell, with the atoms held. Those are the states that were stable in r²SCAN or might become so, and the hybrid hasn't tested any other charge. The valence-band top is the perfect cell's highest level, moved by r²SCAN's step from its k-point to the true top, and the gap of 2.4 eV is HSE06's by our DFT code.", "As the Fermi level rises through the gap, the defect's charge goes from 0 to −1. (0/−1) isn't settled: at a charge of 0, the study in r²SCAN, with self-interaction taken out, traps its hole, and the hybrid binds it less than that study does, and by under 0.6 eV if at all, on a structure from that study. It isn't known whether the defect can turn positive.", "Counting from the valence-band top, the study from r²SCAN's energies, in the same gap, has (0/−1) at 0.45 eV. That study's energy at a charge of 0 isn't plain r²SCAN's, whose self-interaction tends to spread a carrier. The trapped hole's energy is taken from its orbital, as calculated in the same structure without that carrier.", "At a charge of −1, its 4 nearest S (at first 2.33 Å away) move by under 0.05 Å on average.", "In HSE06 some of the charge is in a band at a charge of 0, so that state is left out.", "With self-interaction taken out, the study in r²SCAN traps a hole 0.45 eV from the valence-band top, at a charge of 0. Methods can differ by half an eV or more on such a carrier, even on one structure.", "These further numbers aren't settled. A state at a charge of 0 isn't counted, since some of the charge is in a band. If it is counted, then by HSE06's own states, at 0 and −1, (0/−1) lies 0.30 eV above the valence-band top. The energy of so spread a hole depends on the cell. At its one k-point, the perfect crystal's highest filled level lies 0.02 eV below the valence-band top, and the hole gains up to 0.12 eV by exchange with itself.", "No starting structure put a second hole into the first one's distortion, so a state with two may lie lower than any here, which would deepen its level or add one.", "HSE06 often makes so wide a gap too narrow, by a few tenths of an eV or, in the widest, by over 2 eV, so levels may lie further from one edge or both than is given, and one just inside the true gap may be missed."]}, "run_times": {"this_property": ["Our DFT code, r²SCAN single point (8 atoms, 75 k-points): 8 s on 4 vCPUs (AMD EPYC).", "Our DFT code, HSE06 single point (8 atoms, 75 k-points): 22 s on 16 vCPUs (AMD EPYC).", "Our DFT code, r²SCAN single point with band energies (8 atoms, 5×5×5 k-mesh, bands at 4 k-points): 8 s on 4 vCPUs (AMD EPYC).", "Our DFT code, r²SCAN DFPT Γ-point phonons, permittivity and Born charges with their ground state (8 atoms, 5×5×5 k-mesh, further k-points of its own for the field's response): 29 s on 16 vCPUs (AMD EPYC).", "pydefect, finite-size charge corrections, 10 runs: 2 to 3 s each on 4 vCPUs, summing to 23 s.", "Its runs, timed or not, include those on the perfect crystal, and the semilocal search for the defect's structures."]}}